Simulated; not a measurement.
{"formula": "Y2NiZn", "space_group": "P2_1/m", "property": "phonon-limited electrical resistivity", "method": {"name": "Harmonic phonons and their coupling to the electrons by linear response in r²SCAN, without spin–orbit coupling, and then the Boltzmann equation, whose result our own script scales to the converged plasma energy", "program": "dft", "known_error": "In our tests it gave 0.35 to 1.6 times the measured resistivities of 37 compounds, and typically 0.85 times."}, "notes": ["The mesh of phonons stands for a supercell 11 Å wide. The electrons' smearing of 0.4 eV, with which the phonons were calculated, can hide a weak charge-density wave. For the sums over the Fermi surface, the phonons and their coupling were interpolated onto a much denser mesh.", "The resistivity that is given without an axis is the inverse of the conductivity's mean over directions, the mean free path is a mean too, and the plasma energy a root mean square.", "The mean free path isn't scaled to the converged plasma energy, and its convergence with the mesh for the Fermi surface wasn't checked. With an eighth of the points on the mesh for the Fermi surface, the resistivity comes out within 1%, and the wire's differs by under 1%. The full mesh's density of states is within 3% of the converged one. The phonons' own mesh wasn't refined. At q = (0, 0, 0.5), q = (0, 0.5, 0.5), q = (0.5, 0, −0.5) and q = (0.5, 0.5, −0.5) in the reciprocal axes of the cell that is given, where a distortion would double the primitive cell, the phonons are merely interpolated, so an instability there could be missed.", "Spin fluctuations are left out, and if they are strong here they would add to the resistivity.", "In our tests on 20 superconductors, λ in r²SCAN was typically 1.5 times the value inferred from experiment."], "caution": "Some of these results are doubtful; see the notes after them.", "values": {"resistivity_300K_microohm_cm": 68, "principal_resistivity_300K_microohm_cm": [58, 61, 99], "directions_of_principal_resistivity": ["at 52° to a", "along b", "at 29° to c"], "resistivity_rise_300K_percent_per_K": 0.35, "resistivity_77K_microohm_cm": 13, "resistivity_of_8nm_wire_along_best_of_three_axes_300K_microohm_cm": 78, "current_weighted_mean_free_path_300K_nm": 2.9, "drude_lifetime_300K_fs": 7.9, "electronic_thermal_conductivity_by_wiedemann_franz_300K_W_per_m_K": 11, "plasma_energy_eV": 3.0, "principal_plasma_energy_eV": [2.5, 3.1, 3.3], "directions_of_principal_plasma_energy": ["at 31° to c", "along b", "at 54° to a"], "root_mean_square_fermi_speed_1e6_m_per_s": 0.29, "states_of_both_spins_at_fermi_level_per_eV_per_atom": 0.88, "electron_phonon_coupling_lambda": 0.55, "transport_electron_phonon_coupling": 0.55, "phonon_energy_below_which_half_of_the_transport_coupling_lies_meV": 13, "phonon_energy_below_which_half_of_the_resistivity_at_77K_lies_meV": 11}, "structure": {"cell": {"a": 5.817, "b": 4.401, "c": 7.315, "beta": 112.75}, "sites": [["Y", "2e", 0.1778, 0.25, 0.4178], ["Y", "2e", 0.7166, 0.25, 0.9285], ["Ni", "2e", 0.1642, 0.25, 0.7893], ["Zn", "2e", 0.6298, 0.25, 0.2917]], "relaxed_in": "r²SCAN", "starting_structure": "a calculated one from the Alexandria database"}, "ground_state": {"method": "r²SCAN", "program": "dft", "energy_above_hull_meV_per_atom": 28, "magnetic_order": "none"}, "notes_on_the_results": {"notes": ["In μΩ cm, the resistivity is 1207 times the transport coupling, λ_tr, over the square of the plasma energy in eV, times 0.98 for how fully 300 K excites the phonons, and times 0.96 for the rest: the current favours the states that scatter least, and the bands change within kT of the Fermi level. The rise with temperature and the value at 77 K are by Ziman's formula, which at 77 K lay 10 to 80% above the full Boltzmann equation in our tests.", "The mean free path is so short that a real crystal's resistivity would begin to saturate, below the value given. The wire is a square one along b, the best of three directions at right angles, whose walls scatter every electron diffusely. Wires in other directions may differ: in our two tests on cubic metals, they gave up to 7% more in NiAl, and about twice as much in ReO₃."]}, "run_times": {"this_property": ["r²SCAN single point (8 atoms, 60 k-points): 9 s on 4 vCPUs (Intel Xeon).", "r²SCAN single point (8 atoms, 490 k-points): 18 s on 16 vCPUs (Intel Xeon).", "r²SCAN relaxation (8 atoms, 240 k-points, 2 steps): 11 s on 16 vCPUs (Intel Xeon).", "r²SCAN DFPT electron–phonon coupling with its ground state, Boltzmann resistivity and Eliashberg equations (8 atoms, 216 k-points, 8-point q-mesh, 4,096-point fine k- and q-mesh): 77 min on 60 vCPUs (Intel Xeon).", "Together these used 78 vCPU-hours."]}}